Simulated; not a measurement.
{"formula": "Cs2HgBr4", "space_group": "P2_1/c", "property": "orbital make-up of the electronic states", "method": {"name": "r²SCAN+rVV10, with Löwdin's projections of the states", "program": "our DFT code", "known_error": "In our tests on 61 crystals, our DFT code and VASP agreed within 0.05 eV on a centre and 1 point on a share nine times in ten, but another choice of orbitals often changes a share by 10 to 60% of itself, and typically moves a centre by 0.1 eV, or by 0.3 for an early metal's d and 0.7 for a metal's p."}, "notes": ["Our DFT code projects the states on free atoms' orbitals, made orthogonal by Löwdin's method, and our own script averages over energy, so counts and shares are approximate.", "A shell's centre is the mean energy of the middle 80% of its filled states, over all its element's atoms, and its marks are the means around their 10% and 90% points. Its count includes its share of the bonds, so a formally empty shell has one too.", "Energies are from the valence-band top, and states are counted down to −17 eV. A shell may have gaps between its marks, so its centre is a mean and needn't be a level. Weight in a distant band can pull a mark far out, and the centre too.", "The shares of the highest filled and the lowest empty state are means over any states that are degenerate with them. Those within 0.3 eV can differ, since a flatter band nearby can outweigh that state.", "The empty d shell of Cs isn't projected on, so the other atoms' shares take in part of that weight.", "These states are calculated without spin–orbit coupling, which would split Br 4p, Cs 5p and Hg 5d.", "The remaining notes are on the crystal's structure and ground state.", "The gap of a halide in r²SCAN+rVV10 is typically 25 to 35% too narrow, by our tests."], "caution": "Some of these results are doubtful; see the notes after them.", "structure": {"cell": {"a": 7.7, "b": 10.196, "c": 15.777, "beta": 117.7}, "sites": [["Cs", "4e", 0.055, 0.0087, 0.3284], ["Cs", "4e", 0.3788, 0.1081, 0.1105], ["Hg", "4e", 0.3313, 0.7153, 0.0723], ["Br", "4e", 0.1145, 0.6632, 0.4094], ["Br", "4e", 0.2236, 0.6927, 0.6979], ["Br", "4e", 0.3162, 0.1832, 0.8691], ["Br", "4e", 0.3269, 0.0386, 0.5851]], "relaxed_in": "r²SCAN+rVV10", "starting_structure": "a measured one from the Crystallography Open Database"}, "values": {"filled_shells": {"Cs 5p": {"electrons_per_atom": 6.0, "centre_eV": -6.73, "lower_mark_eV": -6.9, "upper_mark_eV": -6.5}, "Hg 5d": {"electrons_per_atom": 10.0, "centre_eV": -5.51, "lower_mark_eV": -5.7, "upper_mark_eV": -4.1}, "Br 4p": {"electrons_per_atom": 5.6, "centre_eV": -1.06, "lower_mark_eV": -3.0, "upper_mark_eV": -0.3}}, "shares_within_0.3_eV_of_the_valence_band_top_percent": {"Br 4p": 94, "Hg 5d": 5, "the rest": 2}, "shares_within_0.3_eV_of_the_conduction_band_bottom_percent": {"Br 4p": 33, "the rest": 66}, "shares_of_the_highest_filled_state_percent": {"Br 4p": 94, "Hg 5d": 5, "the rest": 1}, "shares_of_the_lowest_empty_state_percent": {"Br 4p": 29, "the rest": 71}}, "ground_state": {"method": "r²SCAN+rVV10", "program": "our DFT code", "energy_above_hull_meV_per_atom": 3, "magnetic_order": "none"}, "notes_on_the_results": {"notes": ["The highest energy at which Cs 5p holds most of the states is −6.57 eV, and the next band begins 0.85 eV above that.", "The rest of the states lies in shells that aren't named, such as most elements' outer s, or in no orbital, as between the atoms. At the conduction-band bottom it is so large that the named shells are a poor description. Most metals' empty p shells aren't projected on, so their neighbours' counts and shares take in part of that weight."]}, "run_times": {"this_property": ["Our DFT code, r²SCAN+rVV10 single point with density of states (28 atoms, 36 k-points, 192-point k-mesh for the density of states): 2.9 min on 16 vCPUs (AMD EPYC)."]}}